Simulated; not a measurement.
{"material": "amorphous Ge₂₄As₇Se₄₀Te₂₉", "family": "infrared chalcogenide glasses", "design": {"base": "Se", "second": "Ge", "second_percent": 24, "third": "As", "third_percent": 7, "fourth": "Te", "fourth_percent": 29}, "nominal_atomic_percent": {"As": 7.0, "Ge": 24.0, "Se": 40.0, "Te": 29.0}, "method": "One cell of this glass, which learned potentials quenched from the melt and DFT then relaxed. One cell's values scatter about the glass's. The melts were cooled under a load, which was chosen to bring six trial glasses near their measured densities. So fast a quench leaves more disorder than a real glass has, and the composition may really crystallise or unmix. VASP then calculated the cells in r²SCAN+rVV10 at one k-point, without spin. A cell counts as relaxed if no force is over 0.15 eV/Å. A learned potential proposes how the ions follow a strain or a field, and directions in which it slides are pinned. That can leave one cell's modulus a fifth too high. The moduli are Voigt's averages, an upper bound. Neighbours are counted within 0.4 Å of the sum of their covalent radii but not across four-membered rings, and their means are over the atoms. The mean bond length averages each kind of bond's median. The formation energy is from the elements' crystals and molecules, whose runs had their own cutoff and k-meshes, with no correction. The electrons' responses are plain r²SCAN's. The spectrum is of independent electrons on a finer mesh, with the empty bands raised by HSE06's shift. Tauc's line is fitted where α is 100,000 to 400,000 per cm. The index is at 1550 nm, from that spectrum alone. The index leaves out the defects' absorption, below the Tauc gap or under 0.25 eV in r²SCAN. A nearly gapless cell's index can be a fifth from the others'.", "check_against_measurements": {"summary": "Against measurements on chalcogenide films and glasses, this method's mean error, and its root-mean-square error in a change, were: density 3% low and 4% (32 cases, and 1 with no value); Young's modulus 14% low and 20% (32 cases); index 7% high and 11% (18 cases); dielectric constant κ 4% high and 24% (8 cases, and 2 with no value); Tauc gap 22% low and 29% (27 cases). Over amorphous materials of all sorts, they were 1% high and 2% for 50 bond lengths, and 1% high and 13% for 53 coordination numbers. Between like materials the Tauc gap did no better than predicting no change. There were too few cases to judge dielectric constant κ. No formation energy or thermal conductivity was compared.", "properties": {"density": {"bar": "met", "least_change_taken_as_resolved": "10%"}, "Young's modulus": {"bar": "missed, with an error in a change of 20%, against a bar of 13% and 44% for predicting no change", "least_change_taken_as_resolved": "22%"}, "refractive index": {"bar": "missed, with an error in a change of 11%, against a bar of 3.5% and 22% for predicting no change", "least_change_taken_as_resolved": "13%"}, "mean bond length": {"bar": "missed, with an error in a change of 2.7% among films, against a bar of 2% and 22% for predicting no change", "least_change_taken_as_resolved": "4%"}, "mean coordination number": {"bar": "missed, with an error in a change of 13% (15% among films), against a bar of 10% and 69% for predicting no change", "least_change_taken_as_resolved": "17%"}}, "failed": {"Tauc gap, between like materials": "an error in a change of 29%, against a bar of 9% and 24% for predicting no change"}}, "atoms_in_the_cell": {"As": 6, "Ge": 24, "Se": 40, "Te": 29}, "density_g_per_cm3": 4.698, "youngs_modulus_gpa": 14.65, "mean_coordination": 2.606, "mean_bond_length_angstrom": 2.506, "formation_energy_ev_per_atom": -0.073, "static_dielectric_constant": 13.018, "refractive_index": 3.129, "tauc_gap_ev": 0.874, "bulk_modulus_gpa": 11.406, "shear_modulus_gpa": 5.696, "electronic_dielectric_constant": 8.899, "hse06_gap_between_levels_at_gamma_ev": 1.044, "failures": [], "structure_from_the_learned_potential": {"cubic_cell_side_angstrom": 14.733, "positions_angstrom": {"As": [[0.08, 4.517, 13.052], [8.077, 14.695, 1.065], [11.564, 13.968, 1.113], [3.821, 7.265, 8.353], [6.377, 3.435, 7.408], [7.022, 2.562, 3.498]], "Ge": [[7.964, 11.54, 10.217], [1.81, 12.402, 12.487], [3.136, 13.982, 7.176], [11.464, 5.626, 12.395], [0.131, 10.145, 14.531], [10.668, 3.198, 12.404], [8.425, 2.01, 9.685], [11.212, 7.32, 4.094], [5.159, 7.774, 1.629], [2.116, 7.716, 14.644], [11.843, 1.996, 8.44], [5.602, 8.336, 4.616], [12.237, 13.912, 5.83], [11.949, 10.464, 1.841], [5.516, 12.572, 1.363], [3.399, 13.457, 4.063], [5.023, 1.491, 4.539], [13.785, 5.146, 9.602], [7.034, 10.123, 7.09], [1.685, 14.252, 9.739], [10.09, 11.99, 6.986], [5.639, 12.366, 12.979], [5.039, 4.106, 9.49], [13.699, 7.173, 6.12]], "Se": [[7.01, 13.524, 2.921], [2.224, 1.231, 8.175], [3.744, 11.619, 2.655], [3.206, 0.88, 3.082], [7.372, 13.368, 11.638], [4.248, 8.784, 14.452], [6.557, 12.006, 8.401], [6.861, 9.018, 2.715], [1.005, 8.774, 12.769], [1.996, 14.732, 12.031], [3.373, 12.677, 9.104], [13.231, 2.891, 10.188], [13.417, 0.922, 6.989], [6.93, 1.193, 8.025], [5.176, 14.009, 5.744], [1.279, 12.228, 0.024], [10.639, 14.311, 13.552], [9.878, 14.165, 5.992], [13.736, 10.763, 3.286], [10.536, 8.579, 2.195], [4.932, 10.105, 5.999], [12.544, 10.534, 14.238], [4.298, 7.707, 10.661], [13.445, 6.493, 3.841], [14.219, 13.432, 9.459], [3.056, 4.958, 8.546], [8.803, 10.548, 5.569], [3.658, 7.517, 3.514], [9.107, 4.236, 9.121], [6.712, 11.085, 14.688], [7.363, 8.073, 8.215], [10.276, 12.141, 1.971], [4.269, 3.065, 6.18], [0.977, 5.446, 11.026], [10.179, 11.426, 9.332], [3.851, 11.191, 11.907], [7.52, 9.471, 11.25], [4.728, 14.065, 14.382], [12.413, 11.68, 6.618], [1.711, 12.904, 5.615]], "Te": [[12.474, 1.321, 13.26], [10.078, 1.005, 2.384], [10.386, 0.356, 9.84], [9.389, 6.844, 13.397], [5.991, 5.444, 0.901], [9.473, 3.991, 14.722], [11.476, 4.754, 1.718], [14.416, 2.276, 0.901], [6.387, 1.979, 1.071], [6.077, 5.9, 11.108], [9.866, 9.503, 12.416], [1.764, 4.139, 1.934], [9.583, 5.311, 3.729], [14.5, 4.936, 7.138], [5.416, 4.674, 3.541], [12.008, 6.927, 10.169], [2.508, 5.0, 14.188], [1.546, 8.522, 8.775], [0.645, 8.754, 1.892], [4.654, 2.052, 11.038], [13.588, 13.962, 3.587], [11.292, 8.098, 6.568], [13.266, 6.303, 14.189], [10.457, 3.691, 7.041], [13.507, 2.065, 3.502], [6.947, 6.612, 6.07], [7.232, 2.525, 11.961], [0.846, 9.009, 6.193], [14.673, 11.384, 10.947]]}}, "structure_relaxed_by_dft": {"cubic_cell_side_angstrom": 14.736, "positions_angstrom": {"As": [[0.208, 4.274, 12.886], [8.09, 14.645, 0.963], [11.623, 13.879, 1.1], [3.838, 7.32, 8.392], [6.402, 3.443, 7.374], [7.08, 2.566, 3.477]], "Ge": [[7.948, 11.581, 10.198], [1.832, 12.376, 12.483], [3.128, 13.956, 7.136], [11.359, 5.495, 12.375], [0.076, 10.13, 14.565], [10.389, 3.127, 12.607], [8.424, 2.005, 9.67], [11.103, 7.31, 4.223], [5.042, 7.784, 1.637], [2.022, 7.642, 14.681], [11.995, 2.04, 8.617], [5.549, 8.349, 4.653], [12.201, 14.068, 5.858], [11.855, 10.386, 1.896], [5.54, 12.532, 1.336], [3.435, 13.421, 4.002], [5.077, 1.467, 4.512], [13.86, 5.175, 9.663], [7.009, 10.215, 7.061], [1.662, 14.241, 9.715], [10.032, 12.092, 6.937], [5.637, 12.334, 12.947], [5.087, 4.129, 9.457], [13.649, 7.299, 6.234]], "Se": [[7.046, 13.509, 2.867], [2.278, 1.218, 8.149], [3.772, 11.564, 2.622], [3.307, 0.842, 2.996], [7.383, 13.393, 11.658], [4.144, 8.788, 14.458], [6.496, 12.064, 8.422], [6.776, 8.995, 2.715], [0.883, 8.756, 12.795], [2.037, 14.698, 12.022], [3.285, 12.606, 9.039], [13.541, 2.878, 10.277], [13.466, 0.952, 7.077], [6.907, 1.173, 8.038], [5.17, 13.965, 5.707], [1.226, 12.231, 0.007], [10.697, 14.104, 13.528], [9.838, 14.313, 6.021], [13.726, 10.661, 3.277], [10.354, 8.603, 2.369], [4.885, 10.15, 6.006], [12.474, 10.489, 14.304], [4.299, 7.649, 10.725], [13.385, 6.648, 3.95], [14.178, 13.444, 9.513], [3.107, 4.984, 8.485], [8.721, 10.7, 5.485], [3.606, 7.488, 3.566], [9.081, 4.236, 9.056], [6.709, 11.038, 14.648], [7.35, 8.181, 8.224], [10.277, 12.134, 2.09], [4.269, 3.01, 6.153], [1.045, 5.576, 11.056], [10.147, 11.444, 9.286], [3.856, 11.142, 11.888], [7.483, 9.522, 11.268], [4.723, 14.021, 14.363], [12.358, 11.782, 6.53], [1.734, 12.868, 5.535]], "Te": [[12.332, 1.284, 13.16], [10.122, 1.023, 2.196], [10.438, 0.426, 9.93], [9.419, 6.844, 13.507], [5.89, 5.469, 0.881], [9.56, 4.113, 0.217], [11.742, 4.95, 1.754], [14.549, 2.097, 0.779], [6.508, 2.0, 1.016], [6.227, 5.958, 10.968], [9.867, 9.463, 12.294], [1.943, 3.835, 1.767], [9.728, 5.136, 3.889], [14.535, 5.07, 7.187], [5.428, 4.649, 3.521], [11.988, 6.881, 10.223], [2.578, 4.907, 14.05], [1.578, 8.588, 8.867], [0.502, 8.785, 1.996], [4.709, 2.097, 11.019], [13.557, 14.185, 3.637], [11.218, 8.134, 6.695], [13.337, 5.981, 14.121], [10.649, 3.683, 7.129], [13.176, 2.242, 3.143], [7.064, 6.73, 6.055], [7.326, 2.596, 11.981], [0.747, 9.176, 6.346], [14.72, 11.344, 10.924]]}}, "run_times": ["melt and quench on a learned NEP in LAMMPS, and an anneal on PET-MAD-S 1.6, 6 runs (99 to 101 atoms): 641 to 1,375 s each on 4 vCPUs (AMD EPYC, Intel Xeon).", "r²SCAN+rVV10 relaxation in VASP, 6 runs (99 to 101 atoms): 597 to 2,177 s each on 16 vCPUs (AMD EPYC, Intel Xeon).", "r²SCAN response to a field in VASP, 4 runs (99 to 101 atoms): 1,538 to 4,645 s each on 16 vCPUs (AMD EPYC, Intel Xeon).", "r²SCAN+rVV10 force constants in VASP, 4 runs (99 to 101 atoms): 454 to 749 s each on 16 vCPUs (AMD EPYC).", "r²SCAN+rVV10 elastic constants in VASP, 6 runs (99 to 101 atoms): 666 to 1,276 s each on 16 vCPUs (AMD EPYC, Intel Xeon).", "HSE06 levels in VASP, 4 runs (99 to 101 atoms): 193 to 246 s each on 16 vCPUs (AMD EPYC).", "r²SCAN optical spectrum in VASP, 4 runs (99 to 101 atoms): 507 to 735 s each on 16 vCPUs (AMD EPYC)."]}